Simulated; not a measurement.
{"formula": "MnGeO3", "space_group": "R-3", "property": "surface energy and band edges", "of": {"face": "(0 1 -1 2)", "termination": "O, with O at 0.28 Å and Mn at 0.42 Å beneath it as cut"}, "method": {"name": "r²SCAN+U (U = 1.7 eV on Mn) on a slab, with HSE06 for the band edges that are marked so", "program": "dft", "known_error": "Magnets with a gap are untested, and on ten faces of other crystals ionisation energies were on average 0.8 eV too low in r²SCAN and 0.4 eV off in HSE06, and up to 1.7 and 1.1 too low. No slab in those tests had a U."}, "notes": ["The slab was started in the crystal's magnetic order, and no other was tried at the face.", "The band edges are the crystal's own, and leave out the face's states in the gap.", "The moments are sizes, for each element's outermost atoms, however deep those lie. Each is within a sphere whose radius is about 0.4 of its atom's shortest bond, so a change in that bond at the face changes the value by that alone.", "The cut breaks 7.1 Ge–O (1.88 Å) and 7.1 Mn–O (2.09 Å) bonds per nm², for the two new faces together.", "With a U, the d or f electrons at a face may have several states, and no other was sought.", "The slab is bare and stoichiometric. A learned potential (PET-OMat) chose its cut and starting positions, from which r²SCAN+U relaxed it, with its middle held. A reconstruction may have been missed.", "The remaining notes are on the crystal's structure and ground state.", "The measured crystal that matches it was made under high pressure, and may be only metastable at normal pressure.", "In our tests on oxides of divalent Mn or Ni, the gap in r²SCAN with a U was mostly too narrow, by up to 1.8 eV.", "r²SCAN+U can choose the wrong magnetic order, or give one to a crystal that really has none."], "structure": {"cell": {"a": 5.021, "c": 14.395}, "sites": [["Mn", "6c", 0, 0, 0.1363], ["Ge", "6c", 0, 0, 0.3427], ["O", "18f", 0.0128, 0.3824, 0.9261]], "relaxed_in": "r²SCAN+U (U = 1.7 eV on Mn)", "starting_structure": "a measured one from the Crystallography Open Database", "slab": {"atoms": 50, "thickness_A": 18.6, "surface_cell": {"a": 5.02, "b": 5.61, "gamma": 90.0}}}, "values": {"surface_energy_J_per_m2": 1.2, "ionisation_energy_eV": 5.79, "electron_affinity_eV": 3.21, "ionisation_energy_hse06_eV": 6.4, "electron_affinity_hse06_eV": 2.84, "gap_at_face_eV": 2.42, "empty_surface_states_below_conduction_bottom_eV": 0.16, "tensile_surface_stress_averaged_over_directions_N_per_m": 1.1, "outer_atoms_move_out_from_slab_middle_A": {"O": -0.04}, "moment_within_spheres_of_topmost_atoms_μB": {"Mn": 4.08}, "their_moment_within_spheres_in_the_crystal_μB": {"Mn": 4.16}}, "ground_state": {"method": "r²SCAN+U", "program": "dft", "energy_above_hull_meV_per_atom": 0, "magnetic_order": "antiferromagnetic"}, "run_times": {"this_property": ["The learned potential PET-OMat, first guess at the structure, which DFT may not use (10 atoms): 9 s on 4 vCPUs (Intel Xeon).", "The learned potential PET-OMat, screening and relaxations of candidate slabs, 3 runs (at most 96 atoms): from 77 s (1 face) to 3.8 min (14 faces) on 16 vCPUs, summing to 6.7 min.", "r²SCAN+U relaxation in a fixed cell, 6 runs (spin-polarised, cell with vacuum): from 19 s (30 atoms, 16 k-points, 5 steps) to 73 s (50 atoms, 12 k-points, 6 steps) on 16 vCPUs (AMD EPYC), summing to 3.9 min.", "r²SCAN+U single point, 5 runs (spin-polarised): from 21 s (10 atoms, 96 k-points) to 36 s (30 atoms, 16 k-points, cell with vacuum) on 4 vCPUs (AMD EPYC), summing to 2.1 min.", "r²SCAN+U single point, 7 runs (spin-polarised, cell with vacuum): from 15 s (30 atoms, 9 k-points) to 56 s (50 atoms, 16 k-points) on 16 vCPUs (AMD EPYC), summing to 3.8 min.", "r²SCAN+U single point with band energies, 3 runs (50 atoms, 16 k-points, spin-polarised, cell with vacuum): from 50 s (bands at 14 k-points) to 2.1 min (bands at 38 k-points) on 16 vCPUs (AMD EPYC), summing to 4.6 min.", "r²SCAN+U single point with band energies (10 atoms, 4×4×4 k-mesh, bands at 1 k-point, spin-polarised): 10 s on 4 vCPUs (AMD EPYC).", "HSE06 single point with band energies (10 atoms, 4×4×4 k-mesh, bands at 3 k-points, spin-polarised): 23 s on 16 vCPUs (AMD EPYC).", "HSE06 single point, 3 runs (30 atoms, 9 k-points, spin-polarised, cell with vacuum): 7.1 to 11 min each on 16 vCPUs (AMD EPYC), summing to 27 min.", "Together these used 12 vCPU-hours.", "These runs were for 3 cuts of its faces together."]}}